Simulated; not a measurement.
{"property": "capture of carriers at a defect's level", "host": "monoclinic HfO₂", "formula": "HfO2", "space_group": "P2_1/c", "defect": "Ca on a site of Hf next to S on a site of O", "symbol": "Ca_Hf–S_O", "level": "(+1/0)", "lies_on": "site 2 of O's 2 kinds (3 Hf at a mean 2.08 Å in the crystal)", "method": "Every value is calculated by DFT, and not measured, in our plane-wave PAW DFT code. Each is under its method's name: the screened hybrid HSE06; DD-r²SCAN, which is r²SCAN with a share of 1/ε∞ = 0.22 of unscreened exact exchange; the middle-range hybrid HISS; or plain r²SCAN, whose gap is too narrow. The cell has 144 sites, on r²SCAN's lattice, with one mean-value k-point and smooth cutoffs centred on 510 eV (HSE06 and HISS) and 540 eV (DD-r²SCAN and r²SCAN). Each charge's start came from a search of many sites, shapes and spins in r²SCAN and HSE06, on an earlier build. HSE06 relaxed those starts. To find two states that a downhill path joins, one charge's structure is then given the other charge and relaxed. Each method relaxed both states at those spins, and followed each along the line through the minima, with closed shells kept unpolarised. Lower electronic states were searched for at both minima's structures, and not at the other points. The points take a looser SCF tolerance than the default, which moved a test's energy by under 0.2 meV. Where the carrier leaves its orbital on the defect, the difference of the two curves is extended as a straight line. Levels have Kumagai and Oba's correction (Phys. Rev. B 89, 195205), and count from that method's own band edges. The ions beyond the cell are added, as a second vibration that a point charge displaces, to the relaxation energies, Huang–Rhys factors, light, barriers and cross-sections. Cross-sections follow Alkauskas, Yan and Van de Walle (Phys. Rev. B 90, 075202), on each method's anharmonic curves. All take HSE06's electron–phonon coupling with the bands within 26 meV of the edge, uncorrected for the cell's charge, and a point charge's Sommerfeld factor at HSE06's harmonic mean mass. That analysis is by our own code. There is no spin–orbit coupling, dispersion term, vibrational entropy or narrowing of the gap by vibrations.", "lab_check": {"result": "This kind missed most of the marks that were set before it was compared with measurements. Only its levels passed. The figures are HSE06's, mostly for Si, Ge and GaN, and no gate oxide or silicon nitride was checked.", "levels": "Passed in HSE06 and DD-r²SCAN, and missed in the other two. 55 of 57 were found, and missed by 0.13 eV on average (10% of the gap), and by up to 0.67. DD-r²SCAN's missed by 0.13, HISS's by 0.18 and r²SCAN's by 0.28. Differences within a host missed by 0.14 eV, which is 90% of their mean size, though those over 0.2 eV had the right sign in 93% of pairs. The only three in oxides (Ga₂O₃ and ZnO) were all about 0.4 eV too shallow (34 to 71% of their depth). HSE06's gaps of GaN and AlN are 8% too narrow, and the other hybrids' 5 to 16% too wide. Oxides' gaps may be further off.", "relaxation_energies": "Missed. 20 were too large by 0.17 eV on average (53% of the measured mean), as an offset and not a factor, and the other hybrids' were larger still. In GaN about 0.07 eV of that comes from how the measured ones are defined. Changes within a host were good to 28%, and those over 0.1 eV had the right sign in 96% of pairs. Ten phonon energies were 37% too low, largely as they leave out the ions beyond the cell.", "light": "Missed. All 16 energies were too low, by 0.45 eV on average (17%; DD-r²SCAN's missed by 12% and HISS's by 11%) and by up to 1.3 in ZnO, though changes over 0.2 eV within a host all had the right sign. Ten widths in GaN were within 11% on average, but their order was unreliable.", "cross_sections": "Missed badly. 30 of 44 got a value. The 16 that release under three times their relaxation energy were off by a median factor of 10, and by up to 10⁵. The other 14 were off by a median factor of about 6,000, and by up to 10¹⁰ or more, nearly all too low, as were all 7 at attractive centres.", "barriers": "Missed. The cross-sections' own had a value for only 11, which missed by 0.02 eV on average, or as much as their size. Of the 16 classical barriers on the curves, 8 were under 0.1 eV, and the rest were 0.12 to 2.3 eV. So a high barrier or a small cross-section here doesn't show that the real capture is slow."}, "known_error": "A random sample, of 69 levels of 25 defects, was repeated in HSE06 in a cell about twice as large, at one k-point. In gaps over 2 eV the levels moved by 0.3% of the gap on average, the relaxation energies by 1.5% of their mean and the barriers by 5% of theirs. In narrower gaps those were 1.3%, 7% and 27%, the last mostly in a few cases. Cross-sections typically moved under twofold, but at worst by over 10⁵ (in Ge). By the later, fuller set of those repeats, about one in nine distances between the minima, and one in seven Huang–Rhys factors, moved by 10% or more. Searching 26 crossings in all coordinates changed their barriers by about 20% of their mean, and lowered 5 by over 0.1 eV. In a small cell, VASP's HSE06 repeated 172 sums of the two relaxation energies to 0.3% of their mean in the wider gaps, and to 0.5% in the narrower. In one more it ended in another electronic state, and was 55% higher. A barrier that rests on an extended curve is rough. Searching 61 defects again, with three times the random moves, found a lower state at 7 of their 183 stable charges (4%).", "definitions": "Q is the mass-weighted distance along the straight line from the higher charge's minimum (x = 0) to the lower's (x = 1). A charge's relaxation energy is its energy at the other's structure above its own minimum. Its phonon energy is from the cell's curvature along Q about that minimum, and its Huang–Rhys factor counts the phonons in its relaxation. A barrier on the curves is the least classical energy at which the two states meet, with the carrier at its band's edge. Tunnelling or a crossing off the line can make a real activation energy far lower, and a repulsive centre's field adds to it. Marcus's is (released − λ)²/4λ, for the mean relaxation energy λ, where the two are within twofold. A capture is inverted if it releases more than the final charge's relaxation energy. Light's energies are vertical ones, between the level and that band's edge. They're given where they lie in the gap and both charges keep the carrier on the defect, and don't show that it glows. A width is at half height, for a Gaussian. It takes one vibration along the line for all those in the cell, and so is narrower than they would give wherever soft and stiff ones both take part. A cross-section is for direct capture by many phonons alone, into one final structure, and is the coefficient over √(3kT/m), with the density-of-states mass. It leaves out capture through excited or hydrogen-like states, other vibrations, Auger capture and light, so a real one can be far larger. The carrier is taken to be in its band, though many oxides trap holes by themselves. A host's atom between the sites, with an empty site beside it, has sometimes just swung aside by about 1 Å, with its bonds whole. A small v is a vacancy.", "notes_with_values_in_HSE06_unless_they_name_another_method": ["In this host HSE06 traps a hole with no defect, about 0.11 eV from its band's edge. So a defect binds one only by as much as its level is deeper than that.", "Some of these results are doubtful; see the notes after them."], "band_gap_eV": {"HSE06": 5.72, "DD-r²SCAN": 6.58, "HISS": 6.58, "r²SCAN": 4.59}, "level_above_valence_band_eV": {"HSE06": 1.38, "DD-r²SCAN": 1.79, "HISS": 1.8, "r²SCAN": 0.74}, "distance_between_the_minima_u½Å": {"HSE06": 3.13, "DD-r²SCAN": 3.21, "HISS": 3.21, "r²SCAN": 3.01}, "longest_move_of_an_atom_Å": {"HSE06": 0.26, "DD-r²SCAN": 0.27, "HISS": 0.27, "r²SCAN": 0.24}, "part_of_each_relaxation_energy_from_ions_beyond_the_cell_eV": 0.28, "states": [{"charge": 1, "net_spin_μB": 1, "structure_in_HSE06": "One Ca lies on a 7-fold site of Hf, with 6 O at 2.15 to 2.36 Å and 1 S at 2.81 Å. One S lies between the sites, with 2 O at 1.63 to 2.12 Å, 3 Hf at 2.52 to 2.87 Å and 1 Ca at 2.81 Å. A 3-fold site of O is empty, 2.30 Å from the Ca and 1.44 Å from the S. Those two atoms are 2.81 Å apart.", "relaxation_is_a_rough_one_from_an_extended_curve_in": "r²SCAN", "relaxation_energy_eV": {"HSE06": 1.09, "DD-r²SCAN": 1.14, "HISS": 1.21, "r²SCAN": 0.94}, "phonon_energy_meV": {"HSE06": 28, "DD-r²SCAN": 28, "HISS": 29, "r²SCAN": 27}, "Huang_Rhys_factor": {"HSE06": 32.0, "DD-r²SCAN": 34.0, "HISS": 35.0, "r²SCAN": 28.0}}, {"charge": 0, "net_spin_μB": 0, "structure_in_HSE06": "One Ca lies on a 7-fold site of Hf, with 6 O at 2.15 to 2.39 Å and 1 S at 2.66 Å. One S lies between the sites, with 1 O at 1.68 Å, 3 Hf at 2.52 to 2.68 Å and 1 Ca at 2.66 Å. A 3-fold site of O is empty, 2.32 Å from the Ca and 1.31 Å from the S. Those two atoms are 2.66 Å apart.", "relaxation_energy_eV": {"HSE06": 1.3, "DD-r²SCAN": 1.4, "HISS": 1.5, "r²SCAN": 1.15}, "phonon_energy_meV": {"HSE06": 29, "DD-r²SCAN": 29, "HISS": 30, "r²SCAN": 28}, "Huang_Rhys_factor": {"HSE06": 39.0, "DD-r²SCAN": 42.0, "HISS": 44.0, "r²SCAN": 35.0}}], "electron_capture": {"reaction": "Ca_Hf–S_O(+1) + e⁻ → Ca_Hf–S_O(0)", "centre": "attractive", "energy_released_eV": {"HSE06": 4.34, "DD-r²SCAN": 4.79, "HISS": 4.78, "r²SCAN": 3.84}, "Marcus's_barrier_eV": {"HSE06": 2.07, "DD-r²SCAN": 2.44, "HISS": 2.17, "r²SCAN": 1.87}, "emitted_light_eV": {"HSE06": 3.04, "DD-r²SCAN": 3.39, "HISS": 3.28, "r²SCAN": 2.69}, "its_width_at_0_K_eV": {"HSE06": 0.56, "DD-r²SCAN": 0.59, "HISS": 0.61, "r²SCAN": 0.53}, "absorbed_light_that_frees_the_carrier_eV": {"HSE06": 5.43, "DD-r²SCAN": 5.93, "HISS": 5.98}, "doubts_on_the_cross_section": "In HSE06 the capture releases over three times its relaxation energy, where one vibration gives far too little, and other routes usually take over. An attractive centre often captures much faster through its hydrogen-like states.", "direct_multiphonon_cross_section_at_300_K_cm²": {"HSE06": "under 1e-24", "DD-r²SCAN": "under 1e-24", "HISS": "under 1e-24", "r²SCAN": "under 1e-24"}, "in_HSE06": {"coupling_eV_per_u½Å": 0.018, "coupling_taken_at": "Ca_Hf–S_O(0)", "Sommerfeld_factor_at_300_K": 10.0}}, "hole_capture": {"reaction": "Ca_Hf–S_O(0) + h⁺ → Ca_Hf–S_O(+1)", "centre": "neutral", "energy_released_eV": {"HSE06": 1.38, "DD-r²SCAN": 1.79, "HISS": 1.8, "r²SCAN": 0.74}, "barrier_rests_on_an_extended_curve_in": "HSE06, DD-r²SCAN, HISS and r²SCAN", "barrier_on_the_curves_eV": {"HSE06": 0.02, "HISS": 0.09, "r²SCAN": 0.01}, "Marcus's_barrier_eV": {"HSE06": 0.01, "DD-r²SCAN": 0.05, "HISS": 0.04, "r²SCAN": 0.02}, "emitted_light_eV": {"HSE06": 0.29, "DD-r²SCAN": 0.65, "HISS": 0.59}, "its_width_at_0_K_eV": {"DD-r²SCAN": 0.48}, "absorbed_light_that_frees_the_carrier_eV": {"HSE06": 2.68, "DD-r²SCAN": 3.19, "HISS": 3.3, "r²SCAN": 1.89}, "doubts_on_the_cross_section": "With the coupling at Ca_Hf–S_O(0) instead, HSE06 gives 2e-17 cm².", "direct_multiphonon_cross_section_at_300_K_cm²": {"HSE06": 1.1e-15, "DD-r²SCAN": 1.2e-16, "HISS": 2e-16, "r²SCAN": 1.1e-15}, "its_range_among_the_hybrids_in_decades": 1.0, "in_HSE06": {"coupling_eV_per_u½Å": 0.0069, "coupling_taken_at": "Ca_Hf–S_O(+1)", "Sommerfeld_factor_at_300_K": 1.0, "coefficient_at_300_K_cm³_per_s": 7.1e-09, "cross_section_cm²": {"150 K": 1.3e-15, "450 K": 9.4e-16}, "its_activation_energy_near_300_K_eV": -0.01}}, "agreement_between_methods": {"the_level_lies": {"in the gap's lower half": "HSE06, DD-r²SCAN, HISS and r²SCAN"}, "the_lower_barrier_on_the_curves_is": {"the hole's": "HSE06, DD-r²SCAN, HISS and r²SCAN"}, "the_electron's_capture_is": {"inverted": "HSE06, DD-r²SCAN, HISS and r²SCAN"}, "the_hole's_capture_is": {"inverted": "HSE06, DD-r²SCAN and HISS", "not inverted": "r²SCAN"}, "range_of_λ_among_the_hybrids_as_percent_of_its_mean": 12}, "atoms_in_HSE06": {"orbital_that_takes_the_carrier": "By Löwdin's projections at x = 0.5 and one k-point, which can make like atoms differ, it has 42% on S1 (mostly p), 19% on O2 (mostly p) and 12% on O1 (mostly p), and 2% on the half of the atoms that is furthest from the defect.", "bonds_and_near_distances_that_change_most_Å_from_+1_to_0": ["S1–O2 2.12 → 2.56", "O1–O2 3.58 → 3.99", "Hf1–S1 2.868 → 2.685", "Hf4–S1 3.303 → 3.457", "Ca1–S1 2.814 → 2.665", "Hf4–O2 2.139 → 2.041", "Hf5–O2 2.196 → 2.098", "Hf4–O10 2.194 → 2.274"], "columns": "atom | place at x = 0, in Å from the defect's middle | move to x = 1, in Å | moments at x = 0 and 1, in μB | Bader charges likewise", "nearest_atoms": ["Ca1 | -0.75 -0.96 -1.10 | -0.01 -0.02 -0.01 | 0.01 0.00 | 1.58 1.57", "S1 | 0.66 1.07 0.24 | -0.01 -0.20 -0.06 | 0.41 0.00 | 0.35 -0.10", "O1 | 0.56 0.85 -1.37 | 0.06 -0.12 -0.12 | 0.15 0.00 | -1.27 -1.27", "O2 | 0.53 2.49 1.81 | -0.04 0.18 0.18 | 0.21 0.00 | -1.22 -1.35", "O3 | -1.42 -2.36 -2.58 | -0.01 -0.02 -0.01 | 0.00 0.00 | -1.40 -1.40", "O4 | 1.22 -1.83 -0.65 | -0.03 -0.09 -0.01 | 0.01 0.00 | -1.36 -1.35", "O5 | -1.86 -2.41 0.20 | -0.01 0.00 0.00 | 0.00 0.00 | -1.40 -1.40", "Hf1 | 2.04 -1.29 1.12 | -0.05 0.01 -0.04 | 0.04 0.00 | 2.69 2.68", "Hf2 | -1.38 1.50 1.65 | 0.09 0.04 -0.02 | 0.02 0.00 | 2.67 2.68", "O6 | -1.78 0.35 -2.74 | -0.02 -0.01 0.00 | 0.00 0.00 | -1.41 -1.41", "O7 | -2.27 0.41 0.09 | 0.00 0.02 -0.01 | 0.00 0.00 | -1.41 -1.41", "O8 | -0.30 0.59 3.22 | 0.04 -0.01 -0.01 | 0.01 0.00 | -1.37 -1.38", "O9 | 3.11 0.34 -0.13 | 0.03 0.01 -0.01 | 0.00 0.00 | -1.39 -1.39", "Hf3 | 2.44 1.91 -1.48 | -0.06 -0.01 0.03 | 0.02 0.00 | 2.73 2.72", "Hf4 | 1.83 4.04 1.10 | -0.05 -0.04 0.03 | 0.01 0.00 | 2.78 2.77", "Hf5 | 1.37 1.79 3.72 | -0.01 0.05 -0.01 | 0.01 0.00 | 2.78 2.77", "O10 | 2.91 5.56 -0.05 | 0.01 0.01 -0.01 | 0.00 0.00 | -1.41 -1.41"]}, "curves_in_HSE06": {"columns": "x | Q in u½Å | the cell's energy in eV above its own minimum, of Ca_Hf–S_O(+1) | of Ca_Hf–S_O(0). Brackets mark a point that the curve leaves out, as one charge's electrons are changing their state there or before it, and a dash one that wasn't obtained.", "points": ["-1.41 | -4.42 | 2.691 | 6.496", "-1.11 | -3.46 | 1.456 | 4.778", "-0.77 | -2.40 | 0.633 | 3.293", "-0.40 | -1.25 | 0.158 | 2.029", "0.00 | 0.00 | 0.000 | 1.015", "0.25 | 0.78 | 0.056 | 0.563", "0.50 | 1.56 | 0.216 | 0.247", "0.75 | 2.35 | 0.469 | 0.061", "1.00 | 3.13 | 0.805 | 0.000", "1.38 | 4.31 | (1.361) | 0.135", "1.80 | 5.63 | – | 0.594", "2.23 | 6.98 | – | 1.397", "2.69 | 8.40 | – | 2.601"]}, "host_crystal": {"primitive_cell_Å": ["5.1136 0.0000 -0.0068", "0.0000 5.1816 0.0000", "-0.8647 0.0000 5.2237"], "supercell_matrix": [[-1, 2, -1], [1, 2, 1], [2, -1, -1]], "nearest_image_Å": 12.4, "means_over_directions_in_r²SCAN": {"optical_permittivity": 4.55, "static_permittivity": 17.6, "mean_longitudinal_optical_phonon_meV": 83}, "masses_of_one_band_and_valley_in_HSE06": {"electron": {"density_of_states": 1.6, "harmonic_mean": 1.3}, "hole": {"density_of_states": 3.1, "harmonic_mean": 2.7}}}, "notes_on_the_results": {"notes_with_values_in_HSE06_unless_they_name_another_method": ["This Ca_Hf–S_O(+1) lies 0.17 eV above the lowest that was found at that charge, and so is metastable. The level between the two charges' lowest states is at 1.55 eV from the valence band's edge.", "In Ca_Hf–S_O(+1), S has left its site.", "Ca_Hf–S_O(+1) is never the lowest charge (a negative U), by at least 0.41 eV: +2 and 0 are equal at 1.97 eV from the valence band's edge.", "In Ca_Hf–S_O(0), S has left its site."]}, "run_times": ["HSE06 relaxation and search for lower electronic states in our DFT code, 4 runs (144 atoms): 33 to 42 s each on one H100.", "HSE06 in our DFT code: both charges' relaxations, the points of both curves, and the searches for lower electronic states (144 atoms): 257 s on one H100.", "HSE06 relaxation of the perfect supercell, and band edges in the primitive cell, in our DFT code (144 atoms): 19 s on one H200.", "HSE06 electron–phonon couplings with the band edges in our DFT code (144 atoms): 181 s on one H100.", "DD-r²SCAN in our DFT code: both charges' relaxations, the points of both curves, and the searches for lower electronic states (144 atoms): 289 s on one H100.", "DD-r²SCAN relaxation of the perfect supercell, and band edges in the primitive cell, in our DFT code (144 atoms): 17 s on one H200.", "HISS in our DFT code: both charges' relaxations, the points of both curves, and the searches for lower electronic states (144 atoms): 377 s on one H100.", "HISS relaxation of the perfect supercell, and band edges in the primitive cell, in our DFT code (144 atoms): 49 s on one H200.", "r²SCAN in our DFT code: both charges' relaxations, the points of both curves, and the searches for lower electronic states (144 atoms): 1,165 s on 32 vCPUs (AMD EPYC 9755).", "r²SCAN relaxation of the perfect supercell, and band edges in the primitive cell, in our DFT code (144 atoms): 20 s on 32 vCPUs (AMD EPYC)."]}